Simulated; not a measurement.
{"formula": "Ag4I3Br", "space_group": "I-42m", "property": "effective masses", "method": {"name": "r²SCAN+rVV10 without spin–orbit coupling or phonons, as the bare bands' conductivity masses, averaged over each edge's carriers at 300 K", "program": "The DFT code and BoltzTraP2 26.3.1", "known_error": "In our tests against HSE06 with spin–orbit coupling, r²SCAN's mean masses were 8% off for the electrons of 12 semiconductors and 13% off for the holes of nine, which were mostly too light."}, "notes": ["A carrier's mass is the harmonic mean over directions.", "The distance to the next band is the least at one k-point, among the states within 0.1 eV of the edge.", "Spin–orbit coupling on its heavy atoms can change the masses markedly.", "Spin–orbit coupling splits a degenerate valence top, and can make the holes' density-of-states mass lighter.", "The remaining notes are on the crystal's structure and ground state.", "r²SCAN+rVV10 puts Cu's and Ag's filled d levels too high, so such a compound's gap is typically 1 to 2 eV too narrow, and can close.", "With spin–orbit coupling a gap in r²SCAN+rVV10 is usually too narrow, so it needn't be nearer the real one than the gap without."], "structure": {"cell": {"a": 6.435, "c": 12.868}, "sites": [["Ag", "8i", 0.2425, 0.2425, 0.3783], ["I", "2a", 0, 0, 0], ["I", "4d", 0, 0.5, 0.25], ["Br", "2b", 0, 0, 0.5]], "relaxed_in": "r²SCAN+rVV10", "starting_structure": "a calculated one from the Open Quantum Materials Database"}, "values": {"electron_mass_mₑ": 0.22, "electron_density_of_states_mass_mₑ": 0.21, "effective_density_of_conduction_states_at_300_K_per_cm3": 2.4e+18, "conduction_bottom_at": "Γ", "distance_to_the_next_conduction_band_eV": 2.26, "hole_mass_mₑ": 0.92, "hole_masses_by_direction_mₑ": {"in the ab plane": 0.92, "along c": 0.93}, "hole_density_of_states_mass_mₑ": 2.3, "effective_density_of_valence_states_at_300_K_per_cm3": 8.7e+19, "valence_top_at": "Γ", "distance_to_the_next_valence_band_eV": 0.0}, "ground_state": {"method": "r²SCAN+rVV10", "program": "dft", "energy_above_hull_meV_per_atom": 37, "magnetic_order": "none"}, "notes_on_the_results": {"notes": ["Three bands meet at the valence top, to within 5 meV."]}, "run_times": {"this_property": ["r²SCAN+rVV10 single point with band energies (8 atoms, 32 k-points, bands at 27 k-points): 21 s on 4 vCPUs (Intel Xeon).", "r²SCAN+rVV10 single point with band energies, 5 runs (8 atoms, 32 k-points): from 15 s (bands at 112 k-points) to 59 s (bands at 320 k-points) on 16 vCPUs (Intel Xeon), summing to 2.6 min.", "BoltzTraP2, band interpolation and Boltzmann transport (8 atoms, 4 bands, 480 irreducible k-points): 13 s on 4 vCPUs (AMD EPYC).", "Together these used 44 vCPU-minutes."]}}